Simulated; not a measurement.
{"formula": "Tl2AsOF5", "space_group": "I4mm", "property": "relaxed structure and formation energy", "method": {"name": "r²SCAN+rVV10", "program": "our DFT code", "known_error": "On layered crystals in our tests, it missed measured formation enthalpies by 0.08 eV per atom and volumes by 1.9% on average; but in 131 F-rich crystals, r²SCAN+rVV10, mostly without a U, made every volume smaller than the measured one, by 6% on average. Its competing phases and elements may have used any of our builds. Put on one zero, their energies agreed within 0.13 meV per atom in nine of ten, but about one magnetic run in fifty ended in another state."}, "notes": ["A learned potential took the relaxation's first steps, and DFT finished it. No distortion of lower symmetry was looked for, except any that an order of spins or orbitals brings, so the crystal may be unstable against one.", "The values with spin–orbit coupling rest on a further run, with no atom moved. All the others leave it out. In our tests on six compounds, our DFT code and VASP differed by 0.01 eV per atom on average in the coupling's effect on the formation energy.", "The hull is built from a list of measured and predicted phases of these elements, in the same method. Most of those were relaxed by a learned potential and then loosely by DFT, which in a few left the potential's cell as it was.", "Without spin–orbit coupling, which lowers free atoms of Tl, Pb, Bi and Po, the cohesive energy is too high.", "A label such as F1 counts that element's sites, in the structure's order.", "Our list of phases has no other structure of this formula, so none was compared.", "The gap of a halide in r²SCAN+rVV10 is typically 25 to 35% too narrow, by our tests.", "With spin–orbit coupling a gap in r²SCAN+rVV10 is usually too narrow, so it needn't be nearer the real one than the gap without."], "structure": {"cell": {"a": 5.721, "c": 9.189}, "sites": [["Tl", "4b", 0, 0.5, 0], ["As", "2a", 0, 0, 0.2369], ["O", "2a", 0, 0, 0.055], ["F", "2a", 0, 0, 0.4361], ["F", "8c", 0.2202, 0.2202, 0.2594]], "relaxed_in": "r²SCAN+rVV10", "before_relaxation": {"source": "a calculated one from the Alexandria database", "space_group": "I4mm", "cell": {"a": 5.951, "c": 9.473}, "sites": [["Tl", "4b", 0, 0.5, 0], ["As", "2a", 0, 0, 0.2378], ["O", "2a", 0, 0, 0.0581], ["F", "2a", 0, 0, 0.435], ["F", "8c", 0.2163, 0.2163, 0.2604]]}}, "values": {"formation_energy_eV_per_atom": -2.039, "energy_above_hull_meV_per_atom": 30, "cohesive_energy_eV_per_atom": 3.71, "band_gap_eV": 3.66, "gap_is_direct": true, "least_direct_gap_eV": 3.66, "density_g_per_cm3": 6.57, "volume_Å3_per_atom": 16.71, "magnetic_order": "none", "formation_energy_with_spin_orbit_eV_per_atom": -1.993, "band_gap_with_spin_orbit_eV": 3.5, "least_direct_gap_with_spin_orbit_eV": 3.5, "dimensions_of_bonding": 3, "is_polar": true, "nearest_neighbours_Å": {"As–O": 1.67, "As–F": 1.79, "Tl–O": 2.9}, "neighbours": {"Tl": "2 O at 2.90 Å (160° apart)", "As": "1 O at 1.67 Å and 5 F (4 at 1.79 and 1 at 1.83 Å) [AsOF₅ octahedron, angles 83 to 97°]", "O": "1 As at 1.67 Å and 4 Tl at 2.90 Å", "F1": "1 As at 1.83 Å", "F2": "1 As at 1.79 Å"}, "shortest_distances_of_other_pairs_Å": {"Tl–F": 2.92}, "lowest_mixture_of_other_formulas": [{"formula": "TlAsOF4", "space_group": "P2_1/c", "share_of_atoms": 0.778, "formation_energy_eV_per_atom": -2.12, "structure_is_by_analogy": true}, {"formula": "TlF", "space_group": "Pbcm", "share_of_atoms": 0.222, "formation_energy_eV_per_atom": -1.889, "structure_is_from": "the Materials Project"}], "energy_above_that_mixture_meV_per_atom": 30}, "notes_on_the_results": {"notes": ["The strongest bonds, judged by their lengths, form layers, but the longer bonds between those, of which the shortest is Tl–F at 2.92 Å, add up to enough for the network to count as three-dimensional. They wouldn't if all were about 0.1 Å longer, so calling it three-dimensional says little about how firmly the layers hold.", "The formation energy is relative to hcp Tl, grey As, O₂ molecules and F₂ molecules.", "No moments survive from a start with parallel spins.", "The band gap is direct, at the zone-boundary point k = (0.5, 0.5, 0). Here k is in the reciprocal axes of the conventional cell."]}, "run_times": {"relaxation_and_ground_state": ["The learned potential PET-MAD, first guess at the structure, which DFT may not use (9 atoms): 13 s on 4 vCPUs (Intel Xeon).", "Our DFT code, r²SCAN+rVV10 single point, 2 runs (9 atoms, 75 k-points): 8 s and 11 s (spin-polarised) on 4 vCPUs (Intel Xeon).", "Our DFT code, r²SCAN+rVV10 relaxation (9 atoms, 75 k-points, 6 steps): 14 s on 4 vCPUs (Intel Xeon).", "Our DFT code, r²SCAN+rVV10 relaxation (9 atoms, 245 k-points, 2 steps): 12 s on 16 vCPUs (Intel Xeon).", "Our DFT code, r²SCAN+rVV10 single point with band energies, 3 runs (9 atoms, 75 k-points): from 9 s (bands at 17 k-points) to 20 s (bands at 61 k-points) on 4 vCPUs (Intel Xeon), summing to 38 s.", "Our DFT code, r²SCAN+rVV10+SOC single point with band energies, 2 runs (9 atoms, 75 k-points): 11 s (bands at 7 k-points) and 15 s (with a search for the band edges over many further k-points) on 16 vCPUs (Intel Xeon).", "Together these used 16 vCPU-minutes."]}}